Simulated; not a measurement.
{"series": "SiH* → H* + Si* on Mo(110)", "what_changes": "the layer that covers the face", "about": "These values are gathered from the members' own records, and the series may have further members that aren't given here. A pair of members is compared in the methods that have both. The methods disagree on it if two put it in opposite orders, each by more than any stated margin, and it's otherwise too close to tell if one is within that margin. Signs are counted likewise. A percentage is null where the mean size is within the margin. Agreement between methods doesn't show that they're right.", "quantities": [{"quantity": "the top above the reactants, in eV", "methods_and_checks": ["Plane-wave PAW DFT. rev-vdW-DF2 made the structures and vibrations, from starts that learned potentials proposed, and r²SCAN+rVV10, optB88-vdW and RPBE are single points on those structures. optB88-vdW is close kin to rev-vdW-DF2, so their agreement shows little. RPBE has no dispersion, so it binds large fragments too weakly, to the slab and to each other. A star marks what is adsorbed. Energies are electronic, with no zero-point energy unless they say so. PET-MAD ran with D3 dispersion. A covered cell keeps its whole layer, and no barrier to getting through that is counted. Against 15 barriers of small molecules on Ru, Rh, Ir and NiAl, derived from measurements (three are those of functionals that match molecular beams, one of them RPBE), the mean absolute error was 0.41 eV (46% of the mean size) in rev-vdW-DF2, 0.50 (55%) in r²SCAN+rVV10, 0.35 (39%) in optB88-vdW and 0.16 (18%) in RPBE. On average rev-vdW-DF2 put the 7 from the gas 0.56 eV (77%) too low, the 5 splittings on the surface 0.29 eV (31%) too low and the 3 recombinations 0.28 eV (22%) too high. In rev-vdW-DF2, 29 differences between them of over 0.2 eV (0.87 on average) were 58% off, and 86% had the right sign. So rev-vdW-DF2 missed our pass mark (0.2 eV and 25%, with differences under 50% off and 85% right in sign). RPBE met it. Trends between faces are barely tested. No measured case had a halogen, a precursor or a large ligand, or was on Mo or a silicide. That check is of clean faces. Among spectators only two values were checked, water's binding among O on Ru and CO's barrier to burning among O on Rh (with 0.44 of a layer, against the measured 0.5), and the mean absolute error was 0.18 eV (20% of the mean size) in rev-vdW-DF2, 0.33 (37%) in r²SCAN+rVV10, 0.18 (21%) in optB88-vdW and 0.27 (30%) in RPBE. These are too few for a pass."], "members": [{"member": "none", "rev-vdW-DF2": 0.33, "r²SCAN+rVV10": 0.41, "optB88-vdW": 0.35, "RPBE": 0.41}, {"member": "Br*, 7 in the cell, or 6.2 a nm²", "rev-vdW-DF2": 0.46, "r²SCAN+rVV10": 0.56, "optB88-vdW": 0.48, "RPBE": 0.55}, {"member": "SiCl*, 8 in the cell, or 7.1 a nm²", "note": "On the lowest proposed path DFT found no saddle, and its start relaxed straight to the products. Its own record lists doubts.", "r²SCAN+rVV10": 1.88, "optB88-vdW": 1.76, "RPBE": 1.85}, {"member": "F*, 12 in the cell, or 10.7 a nm²", "note": "The saddle's mode hardly changes the reacting Si–H distance, so it's mainly another motion, such as a turn, a slide or an approach to the slab. Its own record lists doubts. ", "rev-vdW-DF2": 0.26, "r²SCAN+rVV10": 0.29, "optB88-vdW": 0.3, "RPBE": 0.37}, {"member": "O*, 12 in the cell, or 10.7 a nm²", "note": "The saddle's mode hardly changes the reacting Si–H distance, so it's mainly another motion, such as a turn, a slide or an approach to the slab. Its own record lists doubts. ", "rev-vdW-DF2": 0.54, "r²SCAN+rVV10": 0.6, "optB88-vdW": 0.58, "RPBE": 0.64}, {"member": "Si*, 16 in the cell, or 14.3 a nm²", "note": "Its own record lists doubts.", "rev-vdW-DF2": 0.34, "r²SCAN+rVV10": 0.38, "optB88-vdW": 0.26, "RPBE": 0.32}]}]}